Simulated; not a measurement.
{"formula": "La8IrAs3Te4", "space_group": "R-3m", "property": "Mössbauer parameters", "of": {"nucleus": "193Ir"}, "method": {"name": "r²SCAN+rVV10", "program": "dft", "known_error": "These runs use the DFT code's usual PAW data, as the ground state did."}, "notes": ["The hyperfine field rests on the calculated magnetic order, leaves out its orbital and dipolar parts, which can be as large, and isn't given as a value. It has hardly been tested at this nucleus, and may be several times off.", "Spin–orbit coupling is left out, which can move the gradients at and beside Ir and Te. In our tests it moved some heavy elements' by next to nothing, and Bi's in Bi₂Se₃ by over half.", "The gradients are those of the magnetic state, whose order, uneven filling of the orbitals or slight distortion can give a site a gradient or an asymmetry that the structure's symmetry forbids."], "caution": "Some of these results are doubtful; see the notes after them.", "structure": {"cell": {"a": 8.846, "c": 22.279}, "sites": [["La", "6c", 0, 0, 0.2585], ["La", "18h", 0.1602, 0.8398, 0.0723], ["Ir", "3a", 0, 0, 0], ["As", "9e", 0.5, 0, 0], ["Te", "3b", 0, 0, 0.5], ["Te", "9d", 0.5, 0, 0.5]], "relaxed_in": "r²SCAN+rVV10", "starting_structure": "a calculated one from the Alexandria database"}, "values": {"sites": {"Ir": {"isomer_shift_mm_per_s": 3.5, "quadrupole_splitting_mm_per_s": 0.22, "contact_hyperfine_field_T": null}}}, "ground_state": {"method": "r²SCAN+rVV10", "program": "dft", "energy_above_hull_meV_per_atom": 20, "magnetic_order": "ferromagnetic", "kind_of_order_is_decided_in_this_method": false}, "notes_on_the_results": {"notes": ["The parameters are for atoms at rest. Velocities are for the γ ray of 73 keV. The splitting has the sign of eQVzz, for the ground level's tabulated quadrupole moment Q of +751 mb (Stone, IAEA, INDC(NDS)-0833, 2021).", "At Ir, a coarser mesh of k-points changes the quadrupole splitting by 0.09 mm/s.", "So its gradient, in 10²¹ V/m², isn't given as a value: Vzz = +1.45 along c and η = 0.", "At Ir the calculation gives a contact hyperfine field of −68.1 T, counted as positive along the crystal's net spin moment.", "By Löwdin's projections in the DFT code, Ir's d orbitals hold 8.09 electrons, and dxy + dx²−y² − (dxz + dyz)/2 − dz² is −0.03, with z along the axis of Vzz. These counts move charge from anions to cations, so they compare only between sites with like neighbours, and to about 0.03 electron. A positive imbalance makes Vzz more positive, but uneven p orbitals, which aren't counted, often outweigh it.", "The isomer shift is against Ir metal, from the density at the nucleus by a straight line that is fitted to the measured shifts of 7 sites. So few sites make the known error itself unsure, and five of them are complex ions, which we calculated in salts of our own choice.", "The remaining notes are on the crystal's structure and ground state.", "The magnetic order is undecided, since a rougher run with opposed spins, which are slight within the atomic spheres, ended near or below parallel spins and wasn't followed up. DFT often gives a metal weak moments that the real one lacks, so this one's may not be real."]}, "run_times": {"this_property": ["r²SCAN+rVV10 single point with electric field gradients (16 atoms, 432 k-points, spin-polarised): 10 min on 16 vCPUs (Intel Xeon).", "r²SCAN+rVV10 single point with electric field gradients on a coarser k-mesh as a check (16 atoms, 6×6×6 k-mesh, spin-polarised): 1.9 min on 16 vCPUs (Intel Xeon).", "r²SCAN+rVV10 single point (16 atoms, 432 k-points, spin-polarised): 2.0 min on 16 vCPUs (AMD EPYC).", "Together these used 3.7 vCPU-hours."]}}